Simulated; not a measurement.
{"formula": "InBr", "space_group": "Cmcm", "property": "an error bar on a formation energy", "method": {"name": "BEEF-vdW's ensemble, starting from the crystal as relaxed in r²SCAN+rVV10", "program": "VASP 6.6.1", "settings": {"compare": "elements"}, "run_in": "BEEF-vdW", "as_run": ["Energies in BEEF-vdW, by VASP. Each spread is one standard deviation over its ensemble of functionals, with the structures and densities held.", "The crystal was relaxed again in BEEF-vdW, and its volume grew by 19.4%."], "by_quantity": ["formation energy: BEEF-vdW, with its ensemble's spread"], "in_general": "The crystal, its elements and competing phases are relaxed in BEEF-vdW, a trained functional with an ensemble of variants (Wellendorff et al., 2012). Of our 124 nonmagnetic compounds, 65% had a measured enthalpy within one spread. BEEF-vdW's formation enthalpies were 0.18 eV per atom too shallow for insulators, 0.12 for carbides, nitrides and borides, and about right for intermetallics. The spread misses errors that all variants share, as in NiO. VASP gives the energies, their parts, forces and stresses, and ASE makes the ensemble's members from the parts. Our own scripts step the structures to their minima, take differences between phases, and work out the members' spread and shares."}, "notes": ["Energies in BEEF-vdW, by VASP. Each spread is one standard deviation over its ensemble of functionals, with the structures and densities held.", "It wasn't set against any competing phase."], "structure": {"cell": {"a": 4.515, "b": 12.204, "c": 4.516}, "sites": [["In", "4c", 0, 0.1041, 0.25], ["Br", "4c", 0, 0.3482, 0.25]], "relaxed_in": "r²SCAN+rVV10", "starting_structure": "a measured one from the Crystallography Open Database"}, "values": {"formation_energy_in_BEEF-vdW_in_eV_per_atom": "-0.778 (relaxed again to a b axis 8% longer than its ground state's)", "spread_of_the_formation_energy_over_BEEF-vdW's_ensemble_in_eV_per_atom": "0.124 (relaxed again to a b axis 8% longer than its ground state's)"}, "notes_on_the_results": {"notes": ["The crystal was relaxed again in BEEF-vdW, and its volume grew by 19.4%.", "Formation energy: −0.778 eV per atom, with a spread of 0.124, from tetragonal In (space group I4/mmm) and solid Br₂ (space group Cmce).", "In BEEF-vdW the crystal relaxed again to a b axis 8% longer than its ground state's. So a difference from a value for the ground state's structure may be partly the structure's."], "on_the_method": {"uncertainty_of_the_calculation": {"formation energy": "0.12 eV per atom"}}}, "run_times": {"this_calculation": ["VASP, BEEF-vdW single point (4 atoms, 36 k-points, light settings): 18 s on 16 vCPUs (AMD EPYC).", "The learned potential PET-OMat, finite-difference Hessian to precondition DFT's relaxation, 3 runs (4 atoms): 7 to 10 s each on 4 vCPUs (Intel Xeon), summing to 25 s.", "VASP, BEEF-vdW relaxation, 3 runs (4 atoms): from 79 s (36 k-points, 3 steps) to 1.9 min (36 k-points, 7 steps) on 16 vCPUs, summing to 5.1 min.", "VASP, BEEF-vdW single point with its error ensemble, 3 runs: from 24 s (1 atom, 16×16×16 k-mesh) to 46 s (4 atoms, 144 k-points) on 16 vCPUs (AMD EPYC), summing to 1.7 min.", "Together these used 1.9 vCPU-hours."]}}